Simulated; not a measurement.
{"material": "Pd₂Al", "family": "compounds of solder joints and wire bonds", "design": {"compound": "Pd2Al", "pad": "Pd", "solder": "Al"}, "formula": "Pd2Al", "started_from": "a structure of the plain compound from a list of calculated crystals, which a learned potential may have relaxed", "space_group_of_that_start": "Pnma", "method": "r²SCAN, at 0 K, with the cell and atoms relaxed and without spin–orbit coupling", "check_against_measurements": {"summary": "For plain compounds the change of volume passed its check against diffraction, where differences between two missed by 1.6 percentage points (root mean square, 106 crystals), or 2.1 for those of Fe and Co (19). Differences in the heat missed calorimetry's by 11 kJ for each mole of atoms on 44 crystals, and by 9 on 8 of Fe and Co. Young's modulus was compared with measurements on 15, one of them calculated in another structure, while Fe₃Al, tried later, gave no value. The energy above rivals is unchecked.", "properties": {"change of volume": {"bar": "met", "least_change_taken_as_resolved": "2.2 percentage points"}, "heat of reaction": {"bar": "missed, with an error in a change of 11 kJ for each mole of atoms, against a bar of 8 and 27 for predicting no change", "least_change_taken_as_resolved": "11.1 kJ/mol of atoms"}, "Young's modulus": {"bar": "missed, with an error in a ratio of a factor of 1.33, against a bar of 1.22 and 1.58 for predicting no change", "least_change_taken_as_resolved": "34%"}}}, "warnings": "The compound is in the lowest of the ordered structures that were tried, which isn't always the one that is known, and it may form only when hot or under pressure. Most measured compounds of Cu, Ni, Fe and Co give out more heat than is calculated, so a positive heat needn't mean that one doesn't form. The rivals are the elements and a list of binary compounds, calculated in the same way, with no solid solutions or ternary compounds. Phonons aren't tested.", "volume_change_on_forming_from_the_solid_elements_percent": -5.98, "heat_of_formation_kJ_per_mole_of_atoms": -80.86, "energy_above_its_rivals_kJ_per_mole_of_atoms": -5.21, "rivals_lowest_mixture_by_shares_of_the_atoms": {"Pd5Al": 0.2, "Pd5Al3": 0.8}, "largest_move_of_an_atom_on_relaxing_angstrom": 0.03, "largest_strain_of_the_cells_shape_percent": 0.2, "passes_the_test_of_stability": true, "test_of_stability": "On relaxing, no atom moves by over 0.6 Å and the cell's shape strains by at most 12%. The crystal also lies at most 5 kJ for each mole of atoms above its rivals, or, if the compound without additives already lies above its own rivals, at most 5 kJ more than that.", "volume_cubic_angstrom_per_atom": 14.34, "density_g_per_cm3": 9.257, "structure_before_relaxing": {"cell_angstrom": [[5.4678, 0.0, 0.0], [0.0, 4.1039, 0.0], [0.0, 0.0, 7.8671]], "symbols": ["Al", "Al", "Al", "Al", "Pd", "Pd", "Pd", "Pd", "Pd", "Pd", "Pd", "Pd"], "fractional_positions": [[0.30032, 0.75, 0.3923], [0.69968, 0.25, 0.6077], [0.80032, 0.75, 0.1077], [0.19968, 0.25, 0.8923], [0.95972, 0.75, 0.78999], [0.04028, 0.25, 0.21001], [0.45972, 0.75, 0.71001], [0.54028, 0.25, 0.28999], [0.83353, 0.75, 0.43451], [0.16647, 0.25, 0.56549], [0.33353, 0.75, 0.06549], [0.66647, 0.25, 0.93451]]}, "structure_after_relaxing": {"cell_angstrom": [[5.423, 0.0, 0.0], [0.0, 4.0759, 0.0], [0.0, 0.0, 7.7851]], "symbols": ["Al", "Al", "Al", "Al", "Pd", "Pd", "Pd", "Pd", "Pd", "Pd", "Pd", "Pd"], "fractional_positions": [[0.30492, 0.75, 0.39537], [0.69508, 0.25, 0.60463], [0.80492, 0.75, 0.10463], [0.19508, 0.25, 0.89537], [0.95812, 0.75, 0.78844], [0.04188, 0.25, 0.21156], [0.45812, 0.75, 0.71156], [0.54188, 0.25, 0.28844], [0.83492, 0.75, 0.43319], [0.16508, 0.25, 0.56681], [0.33492, 0.75, 0.06681], [0.66508, 0.25, 0.93319]]}, "hill_moduli_GPa": {"young": 155.9, "bulk": 174.0, "shear": 57.7}, "elastic_constants_in_the_relaxed_structures_axes_GPa": [[242.7, 138.3, 114.3, 0.0, 0.0, 0.0], [138.3, 251.1, 152.9, 0.0, -0.0, 0.0], [114.3, 152.9, 266.0, 0.0, 0.0, 0.0], [0.0, 0.0, 0.0, 66.2, 0.0, 0.0], [0.0, -0.0, 0.0, 0.0, 38.6, 0.0], [0.0, 0.0, 0.0, 0.0, 0.0, 75.1]], "elasticity": "Voigt order xx, yy, zz, yz, xz, xy, with engineering shears, from stresses under strains of about 1% with the atoms relaxed. The moduli are Hill's means for random grains.", "run_times": ["r²SCAN relaxation of the cell, 2 runs (12 atoms): 32 to 43 s each on 16 vCPUs (AMD EPYC).", "r²SCAN relaxation in a strained cell, 9 runs (12 atoms): 44 to 153 s each on 16 vCPUs (AMD EPYC, Intel Xeon).", "r²SCAN bands in the DFT code (12 atoms): 34 s on 16 vCPUs (Intel Xeon)."]}